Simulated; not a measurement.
{"material": "amorphous SiO₂/largely crystalline HfO₂ with an oxide layer of 75% Ca and 25% V", "family": "dipole layers between amorphous silica and largely crystalline hafnia", "design": {"dopant": "Ca", "codopant": "V", "share": 25}, "added_cations_1e14_per_cm2": {"Ca": 5.44, "V": 1.81}, "method": "Learned potentials made this structure. NEP89 quenched the two films, and PET-MAD relaxed them, and then, with every mass set to 25 u, melted the middle of the stack at 5000 K, held it at 3200 K for 4.5 ps, cooled it to 1400 K in 9 ps and then to 100 K, and relaxed it. r²SCAN at 500 eV (PAW, Γ point, dipole correction) then relaxed it for up to 12 steps, towards 0.12 eV/Å. Atoms tagged 0 stayed where the potentials put them, and those tagged 2 moved as one body. The undoped stacks' and crystalline oxides' values were calculated beforehand in the DFT code, with the same PAW files. A threshold shift is the vacuum step of a blank, which is the same stack with a layer of HfO₂, less this stack's.", "check_against_measurements": "This method missed its check: for six elements, differences between mean shifts were 0.32 V off, where 0.25 was allowed and predicting no change gives 0.44. That supports a large change's direction, and not its size. The other quantities are unchecked. No measured shift was compared for Ca. No measured shift was compared for V.", "limits": "There is no silicon channel, gate metal or fixed charge, and the layer was put at the interface by hand. The potentials have no explicit long-range electrostatics. PET-MAD's energies favour large dipoles more than r²SCAN's do, so it probably exaggerates differences between layers. The slab's free faces can set its gap. The melt's height is fixed by an assumed volume for each oxide, which the added thickness mostly repeats.", "note": "This is one small glass. Its step scatters from glass to glass by 0.6 to 1.2 V, depending on the layer, so only the mean of many is a prediction. A state's shares are as the DFT code divides it among the atoms, and another division would give other shares.", "zero_of_the_shifts": "The blank only adds HfO₂ to HfO₂, which should shift nothing, yet its vacuum step lies 0.26 ± 0.05 V from that of the stack with no layer, for an unknown cause. So the zero of these shifts is unsure by about that much, and those from the blank were mostly more negative than the measured ones.", "threshold_shift_of_all_cells_V": {"mean": -0.585, "standard_error": 0.078, "cells": 127, "mean_from_the_stack_with_no_layer": -0.326}, "r2SCAN": {"vacuum_step_hafnia_less_silica_eV": -1.22, "slab_gap_eV": 2.568, "highest_filled_state_shares": {"O": 0.95, "Si": 0.01, "Hf": 0.03, "Ca": 0.01, "V": 0.0}, "lowest_empty_state_shares": {"O": 0.23, "Si": 0.01, "Hf": 0.01, "Ca": 0.0, "V": 0.75}, "threshold_shift_V": -0.407, "largest_force_left_eV_per_angstrom": 0.107, "dopants": {"Ca": {"effective_coordination_number": 5.03, "oxygen_bond_angstrom": 2.371, "share_of_its_oxygens_on_Si": 0.37, "share_of_its_oxygens_on_Hf": 0.74}, "V": {"effective_coordination_number": 3.45, "oxygen_bond_angstrom": 1.711, "share_of_its_oxygens_on_Si": 0.5, "share_of_its_oxygens_on_Hf": 0.25}}, "Si_O_Si_bridges": 40, "oxygens_on_one_Si": 16, "O_O_bonds": 0}, "structure_from_the_learned_potentials": {"cell_angstrom": [10.5, 10.5, 29.0], "elements": "O O O Si O Si Si Si O O O O O O Si O Si Si O O O O O O Si O Si O O Si Si Si O Si O O O Si Si O O O O O O O O Si O O O Si O Si O O O O O O Si O Si O Si O Si O Si O Si O O O O O O O Hf O O O O O O Hf Hf Hf O Hf O Hf O O Hf O O O O O O O O O O Hf O O Hf O O O O Hf O Hf Hf O O O O Hf O Hf O O Hf O O O Hf Hf O O Hf Hf Hf Hf O Hf Hf O O Hf O Ca O V O Ca O O Ca Ca O Ca Ca V O O O O O", "tags": "1010001111111110011110001100010101011111001110111010111000000010011100001121121121221222111112221212112112221122111122222121122111112122222122211111111111111111111", "positions_angstrom": [[4.888, 9.18, 15.307], [4.009, 0.845, 5.792], [4.99, 2.143, 16.095], [4.506, 9.771, 5.907], [3.148, 3.468, 6.26], [2.521, 4.906, 6.856], [3.349, 4.954, 9.808], [8.25, 3.118, 8.993], [5.822, 1.676, 10.594], [9.686, 5.719, 11.014], [5.77, 4.129, 14.433], [10.292, 0.01, 14.554], [1.815, 5.072, 10.398], [9.215, 8.766, 12.9], [1.336, 1.253, 16.97], [4.399, 2.02, 8.152], [7.486, 9.611, 6.099], [5.256, 2.606, 9.388], [0.1, 0.296, 17.489], [2.703, 0.467, 16.63], [4.673, 2.034, 13.535], [7.993, 0.663, 5.957], [10.472, 0.589, 6.342], [8.596, 8.468, 5.684], [6.181, 0.184, 11.126], [7.016, 5.865, 10.428], [9.773, 7.464, 6.24], [3.448, 8.718, 5.196], [9.188, 4.302, 8.37], [1.509, 6.786, 13.936], [3.411, 1.947, 6.855], [8.196, 5.044, 11.212], [0.634, 7.739, 5.351], [5.787, 2.458, 14.663], [2.069, 1.305, 7.513], [0.596, 7.94, 14.633], [1.232, 6.664, 12.363], [9.128, 9.79, 11.632], [0.732, 6.231, 10.896], [6.638, 3.188, 8.692], [2.666, 6.396, 6.148], [0.243, 10.16, 8.738], [9.226, 8.899, 10.276], [5.575, 7.783, 11.681], [7.808, 5.565, 15.379], [9.349, 5.873, 6.168], [5.862, 9.791, 9.836], [9.796, 8.924, 14.424], [0.889, 7.558, 9.958], [8.902, 1.745, 8.236], [4.18, 3.592, 10.148], [9.834, 4.478, 6.881], [4.241, 6.061, 10.544], [6.832, 5.416, 14.118], [8.334, 3.516, 10.591], [1.863, 9.152, 7.036], [10.144, 7.732, 7.817], [6.03, 9.548, 5.326], [9.42, 3.087, 6.076], [0.948, 4.583, 7.03], [9.185, 1.55, 6.636], [3.348, 5.159, 8.213], [5.679, 6.82, 10.395], [7.209, 9.273, 7.662], [2.166, 7.961, 5.922], [5.932, 6.78, 14.138], [10.39, 8.602, 9.177], [7.679, 5.046, 12.761], [1.078, 0.036, 7.398], [4.611, 9.432, 7.505], [5.838, 8.989, 8.46], [5.655, 7.423, 8.848], [10.35, 0.365, 11.892], [0.818, 2.308, 15.84], [1.712, 4.336, 23.752], [9.96, 4.0, 17.523], [0.215, 7.571, 20.1], [4.151, 0.827, 23.801], [0.024, 9.682, 19.274], [1.547, 2.329, 18.272], [1.748, 2.589, 21.795], [8.216, 1.936, 18.295], [1.711, 0.836, 23.748], [6.964, 7.83, 23.752], [6.621, 10.158, 17.311], [5.589, 4.33, 22.278], [0.341, 4.333, 22.276], [8.257, 6.079, 23.376], [3.163, 4.523, 19.152], [6.668, 2.754, 19.454], [5.366, 8.163, 20.257], [5.152, 6.282, 19.305], [4.463, 9.383, 18.237], [4.154, 4.329, 23.802], [5.589, 0.828, 22.279], [9.402, 0.832, 23.804], [3.022, 9.612, 13.152], [1.75, 9.581, 21.794], [6.391, 3.93, 17.752], [9.405, 4.331, 23.802], [8.622, 9.266, 19.053], [3.173, 0.699, 20.244], [9.72, 2.584, 21.986], [4.513, 2.398, 18.763], [6.877, 7.126, 18.613], [8.255, 9.579, 23.377], [9.725, 9.584, 21.988], [4.472, 2.579, 21.988], [6.677, 9.492, 19.226], [5.687, 4.5, 20.2], [6.999, 6.081, 21.793], [9.723, 6.081, 21.983], [8.368, 3.914, 19.91], [4.429, 3.923, 17.423], [1.841, 9.113, 18.678], [1.08, 4.366, 16.356], [8.254, 2.581, 23.379], [4.474, 9.578, 21.986], [7.0, 9.575, 21.795], [6.964, 4.333, 23.749], [1.713, 7.83, 23.746], [4.722, 0.128, 16.649], [1.75, 6.078, 21.79], [4.672, 8.292, 13.432], [3.009, 3.996, 16.023], [4.474, 6.079, 21.986], [0.338, 0.834, 22.278], [6.154, 0.766, 20.077], [0.083, 0.98, 20.16], [0.582, 4.3, 20.144], [3.392, 9.285, 19.913], [9.829, 2.821, 19.163], [9.405, 7.829, 23.798], [1.408, 6.033, 17.538], [0.341, 7.83, 22.274], [5.592, 7.828, 22.279], [3.005, 6.078, 23.374], [3.004, 2.58, 23.377], [4.154, 7.828, 23.802], [1.613, 6.004, 19.534], [3.005, 9.577, 23.376], [6.997, 2.579, 21.796], [6.961, 0.83, 23.749], [2.787, 2.553, 19.842], [9.986, 2.576, 13.416], [8.528, 0.399, 16.371], [8.674, 8.752, 15.539], [0.364, 1.266, 13.36], [7.265, 1.922, 14.933], [8.061, 3.619, 16.384], [5.313, 10.264, 12.455], [7.735, 0.098, 11.56], [3.16, 3.81, 13.792], [6.902, 7.526, 16.272], [3.095, 7.081, 14.183], [2.948, 7.711, 16.954], [8.519, 6.175, 19.9], [3.558, 0.648, 12.65], [3.244, 7.145, 19.597], [4.6, 6.05, 17.408], [1.144, 5.321, 14.593], [3.248, 0.809, 11.111], [2.072, 1.766, 13.271]]}, "structure_after_r2SCAN": {"cell_angstrom": [10.5, 10.5, 29.0], "elements": "O O O Si O Si Si Si O O O O O O Si O Si Si O O O O O O Si O Si O O Si Si Si O Si O O O Si Si O O O O O O O O Si O O O Si O Si O O O O O O Si O Si O Si O Si O Si O Si O O O O O O O Hf O O O O O O Hf Hf Hf O Hf O Hf O O Hf O O O O O O O O O O Hf O O Hf O O O O Hf O Hf Hf O O O O Hf O Hf O O Hf O O O Hf Hf O O Hf Hf Hf Hf O Hf Hf O O Hf O Ca O V O Ca O O Ca Ca O Ca Ca V O O O O O", "tags": "1010001111111110011110001100010101011111001110111010111000000010011100001121121121221222111112221212112112221122111122222121122111112122222122211111111111111111111", "positions_angstrom": [[5.093, 9.13, 15.132], [4.009, 0.845, 5.792], [5.229, 2.166, 15.861], [4.506, 9.771, 5.907], [3.148, 3.468, 6.26], [2.521, 4.906, 6.856], [3.42, 4.943, 9.802], [8.261, 3.108, 8.978], [5.898, 1.685, 10.578], [9.81, 5.709, 10.939], [5.897, 4.099, 14.181], [10.446, -0.044, 14.381], [1.905, 5.071, 10.41], [9.292, 8.702, 12.806], [1.636, 1.295, 16.668], [4.399, 2.02, 8.152], [7.486, 9.611, 6.099], [5.286, 2.587, 9.374], [0.411, 0.356, 17.221], [2.98, 0.482, 16.321], [4.761, 1.983, 13.343], [7.993, 0.663, 5.957], [10.472, 0.589, 6.342], [8.596, 8.468, 5.684], [6.26, 0.184, 11.085], [7.148, 5.85, 10.284], [9.773, 7.464, 6.24], [3.448, 8.718, 5.196], [9.188, 4.302, 8.37], [1.644, 6.784, 13.829], [3.411, 1.947, 6.855], [8.317, 5.043, 11.098], [0.634, 7.739, 5.351], [5.95, 2.435, 14.393], [2.069, 1.305, 7.513], [0.703, 7.89, 14.55], [1.366, 6.782, 12.258], [9.182, 9.736, 11.555], [0.834, 6.26, 10.837], [6.65, 3.196, 8.672], [2.666, 6.396, 6.148], [0.243, 10.16, 8.738], [9.234, 8.819, 10.219], [5.758, 7.775, 11.59], [7.938, 5.54, 15.188], [9.349, 5.873, 6.168], [5.87, 9.822, 9.803], [9.92, 8.871, 14.302], [0.983, 7.572, 9.88], [8.902, 1.745, 8.236], [4.202, 3.556, 10.145], [9.834, 4.478, 6.881], [4.368, 5.998, 10.552], [6.936, 5.403, 13.955], [8.405, 3.486, 10.563], [1.863, 9.152, 7.036], [10.144, 7.732, 7.817], [6.03, 9.548, 5.326], [9.42, 3.087, 6.076], [0.948, 4.583, 7.03], [9.185, 1.55, 6.636], [3.348, 5.159, 8.213], [5.796, 6.775, 10.346], [7.209, 9.273, 7.662], [2.166, 7.961, 5.922], [6.011, 6.735, 13.998], [10.429, 8.593, 9.153], [7.802, 5.071, 12.624], [1.078, 0.036, 7.398], [4.611, 9.432, 7.505], [5.838, 8.989, 8.46], [5.655, 7.423, 8.848], [10.418, 0.301, 11.751], [1.106, 2.327, 15.526], [2.08, 4.391, 23.432], [10.24, 4.032, 17.238], [0.547, 7.619, 19.786], [4.519, 0.882, 23.482], [0.343, 9.724, 18.981], [1.885, 2.408, 17.932], [2.115, 2.644, 21.475], [8.561, 1.946, 18.007], [2.079, 0.891, 23.428], [7.332, 7.886, 23.433], [6.879, 10.262, 17.067], [5.957, 4.385, 21.959], [0.708, 4.388, 21.956], [8.625, 6.134, 23.056], [3.521, 4.602, 18.835], [7.003, 2.791, 19.121], [5.677, 8.224, 19.961], [5.461, 6.332, 19.048], [4.754, 9.428, 17.959], [4.522, 4.384, 23.483], [5.956, 0.883, 21.96], [9.769, 0.887, 23.484], [3.114, 9.535, 12.991], [2.117, 9.636, 21.474], [6.748, 3.9, 17.399], [9.772, 4.386, 23.482], [8.943, 9.348, 18.691], [3.494, 0.763, 19.914], [10.088, 2.639, 21.666], [4.849, 2.466, 18.471], [7.198, 7.186, 18.379], [8.623, 9.634, 23.058], [10.093, 9.639, 21.669], [4.84, 2.634, 21.669], [7.001, 9.534, 18.939], [6.038, 4.549, 19.874], [7.367, 6.137, 21.473], [10.091, 6.136, 21.663], [8.702, 3.942, 19.607], [4.776, 3.991, 17.115], [2.153, 9.158, 18.386], [1.392, 4.387, 16.154], [8.622, 2.636, 23.059], [4.841, 9.633, 21.666], [7.368, 9.63, 21.476], [7.331, 4.388, 23.429], [2.081, 7.885, 23.426], [5.003, 0.163, 16.39], [2.118, 6.133, 21.47], [4.792, 8.267, 13.304], [3.31, 4.048, 15.754], [4.842, 6.134, 21.666], [0.706, 0.89, 21.959], [6.484, 0.818, 19.782], [0.449, 1.028, 19.854], [0.926, 4.35, 19.82], [3.696, 9.337, 19.631], [10.151, 2.848, 18.87], [9.773, 7.884, 23.479], [1.718, 6.088, 17.251], [0.708, 7.885, 21.954], [5.96, 7.883, 21.959], [3.372, 6.133, 23.055], [3.371, 2.636, 23.058], [4.521, 7.883, 23.483], [1.949, 6.064, 19.234], [3.373, 9.632, 23.057], [7.365, 2.634, 21.476], [7.328, 0.885, 23.429], [3.127, 2.613, 19.53], [10.063, 2.525, 13.28], [8.795, 0.382, 16.196], [8.824, 8.728, 15.435], [0.458, 1.225, 13.182], [7.431, 1.882, 14.603], [8.409, 3.564, 16.008], [5.415, 10.227, 12.406], [7.812, 0.073, 11.497], [3.265, 3.712, 13.542], [7.054, 7.462, 16.082], [3.21, 7.102, 14.132], [3.28, 7.77, 16.65], [8.879, 6.19, 19.552], [3.634, 0.574, 12.476], [3.567, 7.203, 19.298], [4.988, 6.114, 17.123], [1.295, 5.274, 14.368], [3.378, 0.668, 10.918], [2.162, 1.701, 13.004]]}, "run_times": ["melt and quench of 2 cells with the learned potential PET-MAD, 64 runs (163 atoms): 2,409 to 5,309 s each on 4 vCPUs (AMD EPYC, Intel Xeon).", "r²SCAN relaxation, 127 runs (163 atoms): 123 to 1,104 s each on 16 vCPUs (AMD EPYC, Intel Xeon).", "HSE06 single point, 4 runs (163 atoms): 705 to 958 s each on 16 vCPUs (AMD EPYC, Intel Xeon)."]}